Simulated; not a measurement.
{"formula": "Y2ZnSe4", "space_group": "Fd-3m", "property": "point defect", "of": {"defect": "Tb on Y's site"}, "method": {"name": "HSE06 supercell at one k-point, with the atoms held where r²SCAN+rVV10 left them after a search in PBEsol, and corrected for its size, with the 4f electrons of Tb held in the core, as many as Tb³⁺ has", "program": "VASP 6.6.1, with our DFT code for the band gap and the permittivities, and pydefect 0.10.1 for the correction", "known_error": "This sort of defect wasn't checked systematically, but donors' levels deeper than 0.1 eV were 0.3 eV from measured ones on average, and anion vacancies' 0.5 eV; any level at which the 4f shell of Tb gains or loses an electron is missing, and so is any charge that needs one."}, "notes": ["Charges from +2 to −2 were calculated, in a supercell of 56 atoms whose images lie 11.4 Å apart. There, at one mean-value k-point, away from Γ, VASP relaxed 14 defect structures with PBEsol, and then, with r²SCAN+rVV10, the best at each charge that the defect held. A relaxation stops, often at its first step in the second functional, once it is predicted to gain under 4 meV more in the first or 8 meV in the second, and that gain is counted. One that runs out of steps may have up to 50 meV left. The size correction (after Kumagai and Oba) uses a static permittivity of 14.6.", "VASP then ran HSE06 on one of the defect's structures and on the perfect cell, with the atoms held. Those are the states that were stable in r²SCAN or might become so, and the hybrid hasn't tested any other charge. The valence-band top is the perfect cell's highest level, moved by r²SCAN's step from its k-point to the true top, and the gap of 1.1 eV is HSE06's by our DFT code.", "The 4f electrons of Tb are held in the core, so any band edge, level or trapping that they would bring is left out.", "An electron that might trap itself beside it wasn't sought. Only the nearest neighbours are listed, so longer bonds may be left out.", "The remaining notes are on the crystal's structure and ground state.", "A real form can lie above another if it is made at high pressure or temperature. DFT can also misrank two forms, as r²SCAN puts rutile above anatase, and hcp Co above bcc."], "caution": "The crystal's structure or ground state is in some doubt; see the notes after the results.", "structure": {"origin_choice": 2, "cell": {"a": 11.412}, "sites": [["Y", "16c", 0, 0, 0], ["Zn", "8b", 0.375, 0.375, 0.375], ["Se", "32e", 0.2492, 0.2492, 0.2492]], "relaxed_in": "r²SCAN+rVV10", "starting_structure": "a calculated one from the Materials Project"}, "values": {"host_band_gap_eV": 1.06, "stable_charges": [0], "transition_levels": []}, "ground_state": {"method": "r²SCAN+rVV10", "program": "our DFT code", "energy_above_hull_meV_per_atom": 47, "magnetic_order": "none"}, "notes_on_the_results": {"notes": ["The defect is neutral at every Fermi level, with no level found in the gap. No positive state was found to be stable in the gap. No negative state was found to be stable in the gap.", "Counting from the valence-band top, the study from r²SCAN+rVV10's energies, in the same gap, has no level in the gap.", "At a charge of 0, it has 6 Se at 2.85 Å, where Y had 6 Se at 2.84 Å.", "The remaining notes are on the crystal's structure and ground state.", "Another structure of this formula, one built by analogy with a form of Y₂ZnS₄, in space group Pnma, lies 24 meV per atom below the crystal.", "At its size, the gap in r²SCAN+rVV10 is typically 20 to 40% too narrow, by our tests, and can be under half the real one."]}, "run_times": {"this_property": ["Our DFT code, r²SCAN single point, 2 runs (14 atoms): 7 s (3×3×3 k-mesh) and 12 s (5×5×5 k-mesh) on 4 vCPUs (AMD EPYC).", "Our DFT code, r²SCAN single point with band energies, 2 runs (14 atoms, 4×4×4 k-mesh): 11 s (bands at 2 k-points) and 21 s (bands at 32 k-points) on 4 vCPUs (AMD EPYC).", "Our DFT code, HSE06 single point (14 atoms, 4×4×4 k-mesh): 40 s on 16 vCPUs (Intel Xeon).", "Our DFT code, r²SCAN single point with band energies (14 atoms, 4×4×4 k-mesh, bands at 4 k-points): 13 s on 4 vCPUs (Intel Xeon).", "Our DFT code, r²SCAN DFPT Γ-point phonons, permittivity and Born charges with their ground state (14 atoms, 5×5×5 k-mesh, 7×7×7 k-mesh for the density and further k-points of its own for the field's response): 74 s on 16 vCPUs (AMD EPYC).", "pydefect, finite-size charge corrections, 11 runs: 2 to 3 s each on 4 vCPUs (Intel Xeon), summing to 28 s.", "Its runs, timed or not, include those on the perfect crystal, and the semilocal search for the defect's structures."]}}